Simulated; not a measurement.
{"formula": "CaAu5Zn", "space_group": "I-4m2", "property": "plasma frequency and Fermi velocity", "method": {"name": "r²SCAN", "program": "The DFT code and BoltzTraP2 26.3.1", "known_error": "In our tests on 28 metals, its plasma frequencies missed the measured ones by 13% in the median and were mostly too high, most of all in the magnets Fe and FeSn, at 1.7 and 2.6 times the measured."}, "notes": ["BoltzTraP2 interpolated the bands from 1060 irreducible k-points. The sums over the Fermi surface are at 300 K, without spin–orbit coupling. The plasma frequency is Drude's, unscreened. All electrons are taken to have one mean free path λ, which isn't calculated. Correlations that make electrons heavier are left out."], "structure": {"cell": {"a": 7.077, "c": 5.283}, "sites": [["Ca", "2a", 0, 0, 0], ["Au", "2c", 0, 0.5, 0.25], ["Au", "8g", 0.3024, 0.3024, 0], ["Zn", "2d", 0, 0.5, 0.75]], "relaxed_in": "r²SCAN", "starting_structure": "a calculated one, made by putting other elements into a structure from the Materials Project or the Crystallography Open Database and relaxing it with the learned potential PET-OMat"}, "values": {"plasma_frequency_eV": 5.05, "rms_fermi_velocity_1e5_m_per_s": 7.8, "resistivity_times_mean_free_path_1e-16_ohm_m2": 16.1, "lowest_plasma_frequency_eV": 4.65, "highest_plasma_frequency_eV": 5.23, "resistivity_times_mean_free_path_along_best_axis_1e-16_ohm_m2": 15.6, "resistivity_times_mean_free_path_along_worst_axis_1e-16_ohm_m2": 17.1}, "ground_state": {"method": "r²SCAN", "program": "dft", "energy_above_hull_meV_per_atom": 0, "magnetic_order": "none"}, "notes_on_the_results": {"notes": ["The plasma frequency is 5.23 eV in the ab plane and 4.65 along c, with a root mean square of 5.05. On their own k-mesh, these sums have 0.30 states per eV and atom at the Fermi level.", "The resistivity times λ is 15.6 × 10⁻¹⁶ Ω m² in the ab plane and 17.1 along c, with a harmonic mean of 16.1."]}, "run_times": {"this_property": ["r²SCAN single point with band energies, 2 runs (7 atoms, 320 k-points): 24 s (bands at 75 k-points) and 49 s (bands at 196 k-points) on 4 vCPUs (AMD EPYC).", "r²SCAN single point with band energies, 5 runs (7 atoms, 320 k-points): from 17 s (bands at 320 k-points) to 49 s (bands at 1,060 k-points) on 16 vCPUs (AMD EPYC), summing to 2.2 min.", "BoltzTraP2, band interpolation and Boltzmann transport, 4 runs (7 atoms, 6 bands): from 10 s (75 irreducible k-points) to 20 s (1,060 irreducible k-points) on 4 vCPUs (AMD EPYC), summing to 54 s.", "Together these used 44 vCPU-minutes."]}}